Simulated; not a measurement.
{"formula": "NiIn2Se4", "space_group": "P1", "property": "altermagnetism and spin splitting", "method": {"name": "r²SCAN+rVV10", "program": "dft", "known_error": "Its classing of a given order agreed with a second analysis for all 137 antiferromagnets in our tests, so it is as sure as the calculated order and structure."}, "notes": ["These values belong to the calculated collinear order, which may well not be the real one, and another order would have others.", "The remaining notes are on the crystal's structure and ground state.", "Without a U, the gap in r²SCAN+rVV10 of a compound with moments on an open d shell can be several times too narrow.", "r²SCAN+rVV10 can choose the wrong magnetic order, or give one to a crystal that really has none."], "values": {"is_altermagnet": false, "largest_spin_moment_within_a_sphere_μB": 1.36}, "structure": {"cell": {"a": 5.506, "b": 5.706, "c": 6.931, "alpha": 67.49, "beta": 66.91, "gamma": 89.94}, "sites": [["Ni", "1a", 0, 0, 0], ["In", "1a", 0.4731, 0.492, 0.0034], ["In", "1a", 0.7101, 0.2314, 0.5074], ["Se", "1a", 0.0836, 0.6388, 0.271], ["Se", "1a", 0.302, 0.3971, 0.7334], ["Se", "1a", 0.5859, 0.0695, 0.2492], ["Se", "1a", 0.8863, 0.8656, 0.7539]], "relaxed_in": "r²SCAN+rVV10", "starting_structure": "a calculated one from the Open Quantum Materials Database"}, "ground_state": {"method": "r²SCAN+rVV10", "program": "dft", "energy_above_hull_meV_per_atom": 51, "magnetic_order": "antiferromagnetic"}, "notes_on_the_results": {"notes": ["In the calculated order, spins are parallel out to 5.51 Å, and opposed in all of the Ni–Ni pairs at 5.71 Å and in all at 6.93 Å. The real crystal's pattern can be another.", "It isn't an altermagnet, since a translation takes one spin's atoms to the other's, which makes the two spins' bands the same at every k-point. None of the orders that were searched is one.", "The remaining notes are on the crystal's structure and ground state.", "The crystal's relaxation began in space group I-4 with 7 atoms in the primitive cell, and didn't keep that symmetry."]}}